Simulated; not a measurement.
{"formula": "Fe2Al3", "space_group": "I4/mmm", "property": "surface energy and work function", "of": {"face": "(1 0 1)", "terminations": ["half a plane of Al, with Al at 0.55 Å and Al at 1.10 Å beneath it as cut", "half a plane of Al, with Fe at 0.61 Å beneath it as cut"]}, "method": {"name": "r²SCAN on a slab", "program": "dft", "known_error": "In our r²SCAN tests on four faces of Fe and Ni, work functions were 0.25 to 1.0 eV too low, and Fe's mean surface energy matched measurement; other magnets' are untested."}, "notes": ["The slab was started in the crystal's magnetic order, and no other was tried at the face.", "The surface stress is rough: in our test on one face of a metal, it went from 0.8 to 1.9 N/m with the mesh and the thickness.", "The moments are sizes, for each element's outermost atoms, however deep those lie. Each is within a sphere whose radius is about 0.4 of its atom's shortest bond, so a change in that bond at the face changes the value by that alone.", "The cut leaves half of one plane on each side, and a face that ends in a whole plane can have very different values.", "The cut breaks 39.6 Fe–Al (2.43 to 2.97 Å) and 30.3 Al–Al (2.69 to 2.96 Å) bonds per nm², for the two new faces together.", "The slab's two sides differ, so its energy and stress are their means, and any pair of numbers is in the order of the terminations.", "The slab is bare and stoichiometric. A learned potential (PET-OMat) chose its cut and starting positions, from which r²SCAN relaxed it, with its middle held. A reconstruction may have been missed, and no other thickness was tried.", "The remaining notes are on the crystal's structure and ground state.", "r²SCAN puts the magnetic metals Cr, Fe and Co too low in energy beside many of their compounds, so one that has been made can seem unstable, most of all where that element is among its competing phases.", "r²SCAN can give a metal moments that are too large, or that the real one lacks, and can choose the wrong order."], "structure": {"cell": {"a": 2.956, "c": 14.215}, "sites": [["Fe", "4e", 0, 0, 0.3987], ["Al", "2a", 0, 0, 0], ["Al", "4e", 0, 0, 0.1894]], "relaxed_in": "r²SCAN", "starting_structure": "a calculated one from the Alexandria database", "slab": {"atoms": 40, "thickness_A": 11.6, "surface_cell": {"a": 5.91, "b": 7.41, "gamma": 101.5}}}, "values": {"mean_surface_energy_J_per_m2": 2.05, "work_function_eV": [3.89, 4.21], "mean_tensile_surface_stress_averaged_over_directions_N_per_m": 1.1, "outer_atoms_move_out_from_slab_middle_A": [{"Al": 0.01}, {"Al": -0.03}], "moment_within_spheres_of_topmost_atoms_μB": [{"Fe": 1.97}, {"Fe": 2.69}], "their_moment_within_spheres_in_the_crystal_μB": [{"Fe": 1.23}, {"Fe": 1.23}]}, "ground_state": {"method": "r²SCAN", "program": "dft", "energy_above_hull_meV_per_atom": 56, "magnetic_order": "antiferromagnetic"}, "notes_on_the_results": {"notes": ["Another cut of this face gives 2.11 J/m², as the mean of its two sides.", "Another cut of this face gives 2.13 J/m²."]}, "run_times": {"this_property": ["The learned potential PET-OMat, first guess at the structure, which DFT may not use (10 atoms): 8 s on 4 vCPUs (AMD EPYC).", "The learned potential PET-OMat, screening and relaxations of candidate slabs, 3 runs (at most 96 atoms): from 32 s (1 face) to 1.9 min (14 faces) on 16 vCPUs, summing to 3.5 min.", "r²SCAN relaxation in a fixed cell, 6 runs (spin-polarised, cell with vacuum): from 30 s (20 atoms, 81 k-points, 4 steps) to 8.2 min (50 atoms, 35 k-points, 7 steps) on 16 vCPUs (Intel Xeon), summing to 24 min.", "r²SCAN single point, 10 runs (spin-polarised): from 28 s (20 atoms, 169 k-points, cell with vacuum) to 11 min (40 atoms, 80 k-points, cell with vacuum) on 16 vCPUs (Intel Xeon), summing to 42 min.", "Together these used 18 vCPU-hours.", "These runs were for 6 cuts of its faces together."]}}